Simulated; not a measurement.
{"formula": "Sc2MnSnC", "space_group": "P4/mmm", "property": "altermagnetism and spin splitting", "method": {"name": "r²SCAN", "program": "dft", "known_error": "Its classing of a given order agreed with a second analysis for all 137 antiferromagnets in our tests, so it is as sure as the calculated order and structure."}, "notes": ["The values leave out spin–orbit coupling.", "The remaining notes are on the crystal's structure and ground state.", "r²SCAN can give a metal moments that are too large, or that the real one lacks, and can choose the wrong order."], "caution": "The crystal's structure or ground state is in some doubt; see the notes after the results.", "structure": {"cell": {"a": 4.568, "c": 4.097}, "sites": [["Sc", "2e", 0, 0.5, 0.5], ["Mn", "1a", 0, 0, 0], ["Sn", "1c", 0.5, 0.5, 0], ["C", "1b", 0, 0, 0.5]], "relaxed_in": "r²SCAN", "starting_structure": "a calculated one from the Alexandria database"}, "values": {"is_altermagnet": false, "largest_spin_moment_within_a_sphere_μB": 3.35}, "ground_state": {"method": "r²SCAN", "program": "dft", "energy_above_hull_meV_per_atom": 0, "magnetic_order": "antiferromagnetic"}, "notes_on_the_results": {"notes": ["In the calculated order, spins are opposed in all of the Mn–Mn pairs at 4.10 Å and in half at 4.57 Å. The real crystal's pattern can be another.", "It isn't an altermagnet, since a translation takes one spin's atoms to the other's, which makes the two spins' bands the same at every k-point. None of the orders that were searched is one.", "The remaining notes are on the crystal's structure and ground state.", "In its magnetic order, a distortion strains the crystal by up to 0.3%, which is averaged out in the structure that is given."]}}